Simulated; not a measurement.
{"material": "amorphous Bi₇₀Al₃₀ oxide", "family": "optical oxide films and glasses", "design": {"base": "Bi", "second": "Al", "second_percent": 30, "third": null, "third_percent": 0, "fourth": null, "fourth_percent": 0}, "nominal_atomic_percent": {"Al": 12.0, "Bi": 28.0, "O": 60.0}, "method": "One cell of this glass, which learned potentials quenched from the melt and DFT then relaxed. One cell's values scatter about the glass's. Springs kept the hot anions from pairing. So fast a quench leaves more disorder than a real glass has, and the composition may really crystallise or unmix. VASP then calculated the cells in r²SCAN+rVV10 at one k-point, without spin. A cell counts as relaxed if no force is over 0.15 eV/Å. A learned potential proposes how the ions follow a strain or a field, and directions in which it slides are pinned. That can leave one cell's modulus a fifth too high. The moduli are Voigt's averages, an upper bound. Neighbours are counted within 1.32 times the cation's usual distance to its three nearest anions, and their means are over the cations. The mean bond length averages each kind of bond's median. The formation energy is from the elements' crystals and molecules, whose runs had their own cutoff and k-meshes, with no correction. The electrons' responses are plain r²SCAN's. The spectrum is of independent electrons on a finer mesh, with the empty bands raised by HSE06's shift. Tauc's line is fitted where α is 30,000 to 200,000 per cm, and no gap is given where it ends well below the cells' lowest transitions. The index is at 633 nm, from ε∞ in a finite field, with that spectrum's dispersion.", "check_against_measurements": {"summary": "Against measurements on dense films and bulk glasses of oxides and oxynitrides, this method's mean error, and its root-mean-square error in a change, were: density 1% low and 5% (45 cases); Young's modulus 18% low and 21% (29 cases); index 1% high and 3% (34 cases); dielectric constant κ 3% low and 37% (76 cases); Tauc gap 13% low and 23% (31 cases, and 1 with no value). Over amorphous materials of all sorts, they were 1% high and 2% for 50 bond lengths, and 1% high and 13% for 53 coordination numbers. No formation energy or thermal conductivity was compared.", "properties": {"density": {"bar": "met", "least_change_taken_as_resolved": "12%"}, "Young's modulus": {"bar": "missed, with an error in a change of 21% (23% among films), against a bar of 11% and 64% for predicting no change", "least_change_taken_as_resolved": "26%"}, "refractive index": {"bar": "missed, with an error in a change of 4.1% among films, against a bar of 3.5% and 19% for predicting no change", "least_change_taken_as_resolved": "7%"}, "dielectric constant κ": {"bar": "missed, with an error in a change of 37% (45% among films), against a bar of 15% and 90% for predicting no change", "least_change_taken_as_resolved": "57%"}, "Tauc gap": {"bar": "missed, with an error in a change of 23%, against a bar of 9% and 39% for predicting no change", "least_change_taken_as_resolved": "26%"}, "mean bond length": {"bar": "missed, with an error in a change of 2.7% among films, against a bar of 2% and 22% for predicting no change", "least_change_taken_as_resolved": "4%"}, "mean coordination number": {"bar": "missed, with an error in a change of 13% (15% among films), against a bar of 10% and 69% for predicting no change", "least_change_taken_as_resolved": "17%"}}}, "atoms_in_the_cell": {"Al": 12, "Bi": 28, "O": 60}, "density_g_per_cm3": 7.15, "youngs_modulus_gpa": 48.117, "mean_coordination": 4.675, "mean_bond_length_angstrom": 2.143, "formation_energy_ev_per_atom": -1.85, "bulk_modulus_gpa": 37.239, "shear_modulus_gpa": 18.728, "hse06_gap_between_levels_at_gamma_ev": 3.416, "failures": ["It gave no response to a field. Its Born charges missed their sum rule by over 0.1 e an atom, as a stalled run's can, and it is left out."], "structure_from_the_learned_potential": {"cubic_cell_side_angstrom": 11.96, "positions_angstrom": {"Al": [[9.035, 2.385, 2.261], [5.364, 6.006, 11.26], [1.992, 7.706, 5.887], [4.541, 9.417, 7.023], [0.501, 3.938, 10.566], [0.222, 2.798, 1.597], [5.14, 3.493, 5.718], [5.196, 0.076, 5.535], [11.474, 6.296, 7.154], [9.445, 7.946, 5.067], [2.928, 4.968, 4.366], [7.475, 10.143, 6.228]], "Bi": [[9.126, 6.702, 11.046], [3.022, 1.934, 11.355], [10.467, 0.009, 4.276], [5.848, 7.363, 4.734], [10.392, 0.977, 11.445], [9.78, 9.209, 1.505], [5.514, 8.621, 1.225], [1.973, 1.653, 4.306], [4.032, 6.152, 7.778], [8.048, 2.141, 5.873], [0.367, 7.426, 9.838], [7.01, 11.243, 2.923], [2.365, 5.461, 0.775], [8.161, 5.269, 6.965], [5.62, 4.238, 1.889], [0.94, 10.996, 0.89], [8.546, 5.68, 2.871], [1.763, 11.716, 7.991], [11.381, 3.98, 4.718], [3.051, 10.086, 3.525], [5.255, 0.383, 8.952], [6.734, 7.951, 8.927], [7.759, 10.725, 10.88], [0.199, 7.354, 2.971], [2.024, 3.571, 7.498], [9.854, 10.957, 7.969], [10.593, 2.323, 8.245], [6.351, 3.78, 9.772]], "O": [[3.138, 8.99, 6.139], [8.574, 3.255, 7.832], [11.812, 1.844, 4.825], [5.351, 1.77, 5.781], [0.216, 1.216, 0.776], [5.808, 10.706, 10.182], [8.645, 6.974, 1.145], [4.738, 5.226, 9.782], [4.225, 3.958, 7.167], [7.376, 5.728, 9.016], [9.001, 10.587, 3.052], [7.734, 10.679, 7.89], [4.266, 11.681, 4.111], [9.833, 0.29, 6.279], [6.475, 6.002, 2.743], [10.901, 3.261, 10.112], [7.089, 10.137, 0.818], [1.054, 8.292, 4.53], [1.964, 3.721, 5.237], [2.303, 5.669, 2.89], [6.523, 4.699, 11.696], [10.726, 6.713, 8.719], [8.857, 1.344, 0.865], [7.794, 3.643, 2.325], [3.774, 9.824, 1.522], [6.826, 3.988, 5.834], [10.786, 10.936, 0.316], [1.805, 2.885, 9.942], [9.301, 0.758, 9.036], [10.625, 3.131, 2.335], [6.205, 9.23, 3.237], [9.022, 9.44, 5.829], [9.383, 3.702, 5.237], [1.081, 5.511, 10.052], [4.492, 6.15, 0.812], [4.619, 8.381, 8.443], [1.519, 11.515, 2.891], [11.032, 7.409, 11.548], [4.631, 11.193, 7.019], [3.209, 0.19, 9.469], [0.084, 9.188, 1.887], [5.893, 6.373, 6.796], [11.741, 4.534, 6.869], [0.008, 0.328, 8.891], [6.016, 7.557, 10.868], [4.494, 4.177, 4.217], [6.086, 9.043, 6.18], [0.577, 3.982, 0.36], [2.054, 1.547, 6.949], [1.027, 7.194, 7.25], [10.149, 8.017, 3.432], [3.025, 6.3, 5.522], [6.873, 11.452, 5.191], [1.559, 2.833, 2.684], [7.929, 7.016, 4.788], [10.448, 6.767, 5.839], [3.488, 3.732, 0.466], [4.938, 2.105, 10.466], [8.504, 8.752, 10.439], [8.903, 1.324, 3.717]]}}, "structure_relaxed_by_dft": {"cubic_cell_side_angstrom": 11.834, "positions_angstrom": {"Al": [[8.925, 2.293, 2.222], [5.358, 5.956, 11.151], [1.955, 7.618, 5.816], [4.494, 9.32, 6.952], [0.485, 3.981, 10.421], [0.24, 2.795, 1.588], [5.058, 3.475, 5.632], [5.122, 0.063, 5.472], [11.335, 6.211, 7.121], [9.359, 7.889, 5.01], [2.84, 4.912, 4.296], [7.424, 10.06, 6.215]], "Bi": [[9.145, 6.501, 10.857], [2.988, 1.89, 11.253], [10.351, 11.724, 4.301], [5.749, 7.282, 4.653], [10.333, 1.03, 11.294], [9.635, 9.061, 1.402], [5.386, 8.557, 1.101], [1.982, 1.587, 4.246], [3.956, 6.109, 7.764], [7.897, 2.07, 5.756], [0.435, 7.452, 9.731], [6.924, 11.125, 2.855], [2.32, 5.475, 0.709], [8.078, 5.236, 6.792], [5.55, 4.172, 1.872], [0.973, 10.872, 0.843], [8.492, 5.589, 2.857], [1.766, 11.519, 7.921], [11.295, 3.909, 4.642], [3.002, 9.919, 3.477], [5.25, 0.382, 8.894], [6.718, 7.87, 8.792], [7.75, 10.592, 10.733], [0.18, 7.249, 2.874], [2.001, 3.504, 7.445], [9.822, 10.854, 7.998], [10.403, 2.393, 8.114], [6.368, 3.749, 9.638]], "O": [[3.106, 8.906, 6.033], [8.382, 3.189, 7.767], [11.676, 1.761, 4.737], [5.285, 1.757, 5.689], [0.285, 1.197, 0.828], [5.722, 10.613, 10.197], [8.607, 6.849, 1.112], [4.723, 5.188, 9.681], [4.191, 3.908, 7.114], [7.411, 5.689, 8.976], [8.904, 10.431, 3.024], [7.633, 10.533, 7.906], [4.211, 11.55, 4.038], [9.687, 0.324, 6.303], [6.403, 5.946, 2.74], [10.722, 3.464, 9.919], [7.111, 9.982, 0.836], [0.995, 8.201, 4.479], [1.887, 3.687, 5.209], [2.229, 5.694, 2.854], [6.508, 4.658, 11.598], [10.613, 6.689, 8.682], [8.719, 1.238, 0.835], [7.688, 3.547, 2.328], [3.602, 9.76, 1.407], [6.735, 3.984, 5.651], [10.686, 10.826, 0.133], [1.724, 2.829, 9.836], [9.18, 0.75, 9.102], [10.494, 3.096, 2.296], [6.019, 9.127, 3.197], [8.987, 9.393, 5.788], [9.289, 3.656, 5.224], [1.193, 5.52, 9.921], [4.466, 6.146, 0.816], [4.544, 8.308, 8.381], [1.487, 11.402, 2.904], [11.028, 7.307, 11.472], [4.543, 11.09, 6.96], [3.176, 0.205, 9.416], [0.071, 9.134, 1.856], [5.853, 6.313, 6.802], [11.566, 4.443, 6.867], [11.813, 0.246, 8.821], [5.952, 7.529, 10.755], [4.386, 4.102, 4.125], [6.042, 8.958, 6.13], [0.539, 3.995, 0.343], [2.026, 1.476, 6.852], [1.013, 7.118, 7.208], [10.006, 7.918, 3.365], [2.99, 6.224, 5.468], [6.813, 11.351, 5.166], [1.555, 2.909, 2.697], [7.845, 6.948, 4.777], [10.333, 6.68, 5.789], [3.452, 3.742, 0.428], [4.925, 2.085, 10.385], [8.498, 8.576, 10.301], [8.81, 1.247, 3.683]]}}, "run_times": ["melt and quench on the learned potential PET-MAD-S 1.6 (with VASP's single points, to correct its pressure), 6 runs (100 atoms): 8,873 to 10,159 s each on 4 vCPUs (AMD EPYC).", "r²SCAN+rVV10 relaxation in VASP, 6 runs (100 atoms): 693 to 2,883 s each on 16 vCPUs (AMD EPYC).", "r²SCAN response to a field in VASP, 3 runs (100 atoms): 1,567 to 6,655 s each on 16 vCPUs (AMD EPYC, Intel Xeon).", "a step, with no result, 3 runs: 2,841 to 4,967 s each on 16 vCPUs (AMD EPYC).", "r²SCAN+rVV10 elastic constants in VASP, 6 runs (100 atoms): 782 to 1,727 s each on 16 vCPUs (AMD EPYC, Intel Xeon).", "HSE06 levels in VASP, 4 runs (100 atoms): 198 to 328 s each on 16 vCPUs (AMD EPYC).", "r²SCAN optical spectrum in VASP, 4 runs (100 atoms): 393 to 1,004 s each on 16 vCPUs (AMD EPYC, Intel Xeon).", "r²SCAN response to a field in VASP, with no result: 9,756 s on 16 vCPUs (AMD EPYC)."]}